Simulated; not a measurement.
{"material": "Yb₃Ge₅ on InGaAs₂(110)", "family": "semiconductors under one contact", "design": {"semiconductor": "InGaAs2", "face": "(110)", "contact": "Yb3Ge5"}, "name": "Yb₃Ge₅ on InGaAs₂(110)", "semiconductor": "InGaAs2", "semiconductor_face": "(110)", "contact": "Yb3Ge5", "contact_structure": "AlB₂ type with ordered vacancies", "contact_space_group": "P-62m", "spin": "none, so any magnetic order is left out", "terminating_element": null, "segregated_element": null, "method": "Periodic cells of alternating semiconductor and contact, each with two interfaces and its own orientation of the contact, which takes the strain. The learned potential PET-MAD chose each cell's endings and arrangement. Our DFT code then relaxed all but the semiconductor's middle in r²SCAN (PAW, 480 eV). A barrier joins r²SCAN's Fermi level to the bulk's HSE06 band edges through the electrostatic potential in that middle, with spin–orbit coupling in the valence edge. It and the interface energy are means of the cell's two interfaces. The interface energy is against the bulk semiconductor and the strained contact, whose strain energy is r²SCAN's, at the chemical potentials given, which are in the middle of any range that is left free, and against the pure element for any added atoms. What any stress in that crystal adds to their difference is taken out. The comparison with measurements doesn't test that strain energy. The interface energy with no reservoir has each cell at the potentials that favour it least, of those that the two crystals allow with the difference between the two mixed elements held as given. A relaxation has settled once its forces are under 0.12 eV/Å and the next step promises under 0.03 eV, or once they are under 0.35 eV/Å and two steps have gained under 0.03 eV.", "check_against_measurements": {"summary": "The calculated electron barriers were compared with 84 published values, for cleanly laid metals and a few silicides on 16 semiconductors, and their difference between two semiconductors under one contact was 0.42 eV off (root mean square), or 0.38 eV without two partly finished cases. Diamond, SiC, GaN and ZnO were then set aside, as their barriers had been 0.6 to 1.2 eV off in separate checks of changing the contact, and on the other eleven it was 0.30 eV off, against 0.58 eV for predicting none, with barriers that were 0.16 eV too low on average, and nearly 0.4 eV on ZnS, ZnTe and CdTe. The difference between two contacts on one III–V crystal was worse than predicting none, and so was that between two nitrides or other such compounds on Si or Ge. On Ge, counting a later comparison, six of the seven contacts that were calculated under 0.35 eV measure 0.49 to 0.60. The ordered alloys, InAs, GaSb, AlSb, AlP, BP, BAs, BeTe, CdSe, the polar faces of CdS, compound contacts on any of these but Si and Ge, hole barriers, interface energies and the effect of changing the face are unchecked.", "properties": {"electron barrier": {"bar": "missed, with an error in a change of 0.42 eV, against a bar of 0.40 and 1.50 for predicting no change, once two partly finished cases are counted", "least_change_taken_as_resolved": "0.45 eV"}}, "failed": {"a barrier's change between two contacts on one III–V crystal": "an error in a change of 0.22 eV, against a bar of 0.40 and 0.17 for predicting no change", "a barrier's change between two nitrides or other such compounds on Si or Ge": "an error in a change of 0.36 eV, against a bar of 0.40 and 0.26 for predicting no change"}}, "notes": ["arsenic's chemical potential is against its layers as r²SCAN relaxed them, which lie much further apart than in grey arsenic", "every interface is clean and at 0 K; the search lets the outer 3 to 4 Å of each crystal mix, which for a reactive metal can take up most or all of the contact, as that may be only 11 Å thick", "the search is short and can miss the lowest arrangement, and the barriers have no image lowering or band bending", "the k-mesh is shifted to leave out the zone's centre, so states at a band's very edge aren't sampled; a negative barrier means that the Fermi level lies in the band, and its size is rough", "VASP supplied the band edges' small steps from the k-mesh to the true extrema, and the spin–orbit shift", "the two mixed elements' chemical potentials differ as the energies of formation of InAs and GaAs do, or as nearly as the contact allows", "InGaAs₂ is an ordered crystal, which stands for the alloy with equal parts"], "caution": "Some of these results are doubtful; see the notes after them.", "electron_barrier_eV": -0.24, "hole_barrier_eV": 0.76, "hse06_band_gap_eV": 0.52, "interface_energy_J_per_m2": -0.01, "interface_energy_with_no_reservoir_J_per_m2": 0.66, "values_are": "means over the cells", "cells_without_a_result": 0, "barrier_standard_error_eV": 0.17, "barrier_standard_error_is": "from the difference between a cell's two interfaces", "chemical_potentials_against_the_elements_eV": {"In": -0.36, "Ga": -0.49, "As": -0.36, "Yb": -0.88, "Ge": -0.53}, "cells": [{"contact_face": "(11-20)", "contact_strains_percent": [-0.5, -0.7], "area_angstrom2": 98.4, "formula": "As55Ga26Ge40In28Yb33", "electron_barrier_eV": -0.24, "hole_barrier_eV": 0.76, "interface_energy_J_per_m2": -0.01, "rough_electron_barriers_at_the_semiconductors_upper_and_lower_faces_from_the_field_in_its_middle_eV": [-0.4, -0.07], "k_mesh": [4, 2, 1], "largest_force_eV_per_angstrom": 0.064, "relaxation_settled": false, "thickest_mixed_layer_angstrom": 1.9, "contact_atoms": 73, "contact_atoms_over_3.6_angstrom_from_the_semiconductors": 51, "structure_from_the_learned_potential": {"lattice_angstrom": [[8.308, 0.0, 0.0], [0.0, 11.84, 0.0], [4.129, 4.014, 45.815]], "species": ["Ge", "Ge", "Ge", "Ge", "Ge", "Ge", "Ge", "Ge", "Ge", "Ge", "Yb", "Yb", "Yb", "Yb", "Yb", "Yb", "Yb", "Yb", "In", "In", "In", "In", "As", "As", "As", "As", "As", "As", "As", "As", "Ga", "Ga", "Ga", "Ga", "As", "As", "As", "As", "In", "In", "In", "In", "Ga", "Ga", "Ga", "Ga", "As", "As", "As", "As", "As", "In", "As", "In", "As", "In", "As", "In", "Ga", "As", "Ga", "As", "Ga", "As", "Ga", "As", "As", "In", "As", "In", "As", "In", "As", "In", "Ga", "As", "Ga", "As", "Ga", "As", "Ga", "As", "As", "In", "As", "In", "As", "In", "As", "In", "Ga", "As", "Ga", "As", "Ga", "As", "Ga", "As", "As", "As", "As", "As", "In", "In", "In", "In", "Ga", "Ga", "Ga", "As", "Ga", "As", "As", "As", "In", "As", "As", "In", "In", "As", "In", "As", "Ga", "Yb", "Ga", "As", "As", "As", "Yb", "Yb", "Yb", "Yb", "Yb", "Yb", "Ge", "Ge", "Ge", "Ge", "Ge", "Ge", "Ge", "Ge", "Ge", "Ge", "Yb", "Yb", "Yb", "Yb", "Yb", "Yb", "Ge", "Ge", "Ge", "Ge", "Ge", "Ge", "Ge", "Ge", "Ge", "Ge", "Yb", "Yb", "Yb", "Yb", "Yb", "Yb", "Ge", "Ge", "Ge", "Ge", "Ge", "Ge", "Ge", "Ge", "Ge", "Ge", "Yb", "Yb", "Yb", "Yb", "Yb", "Yb"], "cartesian_positions_angstrom": [[6.234, 8.404, -18.802], [2.08, 8.409, -18.796], [2.083, 4.332, -18.68], [6.237, 4.334, -18.676], [2.081, 0.826, -18.465], [6.235, 0.826, -18.464], [2.08, 10.442, -17.361], [6.234, 10.441, -17.365], [2.08, 6.393, -17.238], [6.234, 6.393, -17.24], [0.008, 4.133, -16.498], [4.161, 4.133, -16.498], [0.006, 8.493, -16.293], [4.162, 8.493, -16.293], [0.001, 0.452, -16.077], [4.157, 0.452, -16.077], [2.083, 6.106, -14.133], [6.237, 6.106, -14.133], [6.242, 2.439, -13.924], [2.087, 2.439, -13.924], [2.084, 9.17, -13.707], [6.238, 9.17, -13.703], [0.006, 10.736, -13.539], [4.161, 10.736, -13.539], [4.16, 4.251, -13.415], [0.006, 4.251, -13.415], [6.239, 7.347, -11.5], [2.085, 7.348, -11.501], [6.239, 1.355, -11.49], [2.085, 1.353, -11.489], [0.007, 11.846, -11.363], [4.162, 11.846, -11.363], [0.007, 5.884, -11.352], [4.16, 5.884, -11.352], [4.159, 10.47, -9.32], [0.007, 10.47, -9.32], [0.005, 4.546, -9.304], [4.161, 4.546, -9.304], [2.082, 2.958, -9.418], [6.236, 2.956, -9.417], [2.082, 8.884, -9.337], [6.236, 8.886, -9.338], [4.157, 11.853, -7.253], [0.003, 11.853, -7.253], [4.156, 5.92, -7.247], [0.003, 5.92, -7.247], [2.08, 1.38, -7.302], [6.235, 1.38, -7.299], [6.234, 7.278, -7.273], [2.08, 7.278, -7.271], [0.0, 10.478, -5.193], [6.231, 8.88, -5.193], [0.0, 4.557, -5.193], [6.231, 2.96, -5.193], [4.154, 10.478, -5.193], [2.077, 8.88, -5.193], [4.154, 4.557, -5.193], [2.077, 2.96, -5.193], [0.0, 0.0, -3.116], [6.231, 7.283, -3.116], [0.0, 5.92, -3.116], [6.231, 1.363, -3.116], [4.154, 0.0, -3.116], [2.077, 7.283, -3.116], [4.154, 5.92, -3.116], [2.077, 1.363, -3.116], [0.0, 10.478, -1.038], [6.231, 8.88, -1.038], [0.0, 4.557, -1.038], [6.231, 2.96, -1.038], [4.154, 10.478, -1.038], [2.077, 8.88, -1.038], [4.154, 4.557, -1.038], [2.077, 2.96, -1.038], [0.0, 0.0, 1.038], [6.231, 7.283, 1.038], [0.0, 5.92, 1.038], [6.231, 1.363, 1.038], [4.154, 0.0, 1.038], [2.077, 7.283, 1.038], [4.154, 5.92, 1.038], [2.077, 1.363, 1.038], [0.0, 10.478, 3.116], [6.231, 8.88, 3.116], [0.0, 4.557, 3.116], [6.231, 2.96, 3.116], [4.154, 10.478, 3.116], [2.077, 8.88, 3.116], [4.154, 4.557, 3.116], [2.077, 2.96, 3.116], [0.0, 0.0, 5.193], [6.231, 7.283, 5.193], [0.0, 5.92, 5.193], [6.231, 1.363, 5.193], [4.154, 0.0, 5.193], [2.077, 7.283, 5.193], [4.154, 5.92, 5.193], [2.077, 1.363, 5.193], [4.14, 4.51, 7.261], [0.011, 4.51, 7.262], [4.167, 10.501, 7.274], [8.29, 10.503, 7.276], [2.073, 8.956, 7.199], [6.228, 8.911, 7.236], [2.075, 2.898, 7.299], [6.229, 2.918, 7.307], [4.096, 5.979, 9.222], [0.05, 5.978, 9.223], [4.189, 11.733, 9.403], [2.074, 7.402, 9.272], [8.258, 11.736, 9.404], [6.228, 7.248, 9.248], [2.071, 1.268, 9.485], [6.224, 1.368, 9.573], [2.083, 3.212, 11.347], [0.128, 4.897, 11.385], [4.034, 4.899, 11.383], [6.232, 3.471, 11.37], [6.229, 8.476, 11.512], [4.342, 10.349, 11.631], [2.07, 8.61, 11.603], [8.105, 10.361, 11.639], [6.222, 0.328, 12.124], [2.073, 11.916, 12.264], [2.059, 6.318, 13.051], [6.22, 6.712, 13.597], [6.219, 2.295, 13.763], [2.062, 2.435, 13.914], [4.13, 8.654, 14.686], [0.0, 8.658, 14.682], [4.206, 4.523, 14.523], [8.232, 4.519, 14.528], [8.257, 0.811, 15.193], [4.18, 0.817, 15.199], [2.058, 6.504, 15.734], [2.066, 10.604, 15.894], [6.219, 10.547, 15.985], [6.215, 6.543, 16.06], [2.063, 0.838, 17.349], [6.219, 0.828, 17.387], [6.218, 4.234, 17.025], [2.064, 4.317, 17.058], [2.06, 8.545, 17.251], [6.215, 8.558, 17.413], [8.35, 6.46, 18.252], [4.082, 6.46, 18.25], [8.313, 10.436, 18.576], [4.121, 10.435, 18.576], [8.313, 2.688, 18.676], [4.121, 2.687, 18.677], [2.061, 0.581, 19.802], [6.214, 0.58, 19.818], [2.062, 4.866, 19.8], [6.216, 4.856, 19.696], [2.061, 8.16, 19.838], [6.215, 8.007, 19.913], [2.057, 10.338, 21.066], [6.212, 10.305, 21.035], [2.057, 2.708, 21.07], [6.211, 2.722, 21.06], [8.285, 0.627, 22.165], [4.141, 0.627, 22.165], [8.29, 4.572, 22.246], [4.136, 4.572, 22.246], [8.299, 8.516, 22.263], [4.128, 8.516, 22.263], [2.058, 6.534, 23.268], [6.212, 6.531, 23.256], [2.059, 10.821, 23.603], [6.213, 10.791, 23.568], [2.059, 2.321, 23.627], [6.213, 2.325, 23.625], [2.054, 4.547, 24.751], [6.208, 4.548, 24.749], [2.055, 8.576, 24.654], [6.209, 8.566, 24.643], [8.288, 6.534, 25.796], [4.132, 6.535, 25.796], [8.283, 10.481, 25.962], [4.14, 10.481, 25.962], [8.288, 2.621, 26.004], [4.135, 2.621, 26.004]]}, "structure_relaxed_in_r2scan": {"lattice_angstrom": [[8.308, 0.0, 0.0], [0.0, 11.84, 0.0], [4.132, 4.134, 44.994]], "species": ["Ge", "Ge", "Ge", "Ge", "Ge", "Ge", "Ge", "Ge", "Ge", "Ge", "Yb", "Yb", "Yb", "Yb", "Yb", "Yb", "Yb", "Yb", "In", "In", "In", "In", "As", "As", "As", "As", "As", "As", "As", "As", "Ga", "Ga", "Ga", "Ga", "As", "As", "As", "As", "In", "In", "In", "In", "Ga", "Ga", "Ga", "Ga", "As", "As", "As", "As", "As", "In", "As", "In", "As", "In", "As", "In", "Ga", "As", "Ga", "As", "Ga", "As", "Ga", "As", "As", "In", "As", "In", "As", "In", "As", "In", "Ga", "As", "Ga", "As", "Ga", "As", "Ga", "As", "As", "In", "As", "In", "As", "In", "As", "In", "Ga", "As", "Ga", "As", "Ga", "As", "Ga", "As", "As", "As", "As", "As", "In", "In", "In", "In", "Ga", "Ga", "Ga", "As", "Ga", "As", "As", "As", "In", "As", "As", "In", "In", "As", "In", "As", "Ga", "Yb", "Ga", "As", "As", "As", "Yb", "Yb", "Yb", "Yb", "Yb", "Yb", "Ge", "Ge", "Ge", "Ge", "Ge", "Ge", "Ge", "Ge", "Ge", "Ge", "Yb", "Yb", "Yb", "Yb", "Yb", "Yb", "Ge", "Ge", "Ge", "Ge", "Ge", "Ge", "Ge", "Ge", "Ge", "Ge", "Yb", "Yb", "Yb", "Yb", "Yb", "Yb", "Ge", "Ge", "Ge", "Ge", "Ge", "Ge", "Ge", "Ge", "Ge", "Ge", "Yb", "Yb", "Yb", "Yb", "Yb", "Yb"], "cartesian_positions_angstrom": [[6.238, 8.293, -18.717], [2.084, 8.305, -18.721], [2.084, 4.105, -18.317], [6.238, 4.108, -18.318], [2.084, 0.783, -18.241], [6.238, 0.771, -18.246], [2.084, 10.31, -17.172], [6.238, 10.31, -17.168], [2.084, 6.297, -17.008], [6.238, 6.299, -17.012], [0.006, 4.186, -16.288], [4.161, 4.186, -16.288], [0.007, 8.382, -16.312], [4.16, 8.382, -16.312], [0.006, 0.351, -16.1], [4.161, 0.351, -16.1], [2.083, 6.129, -14.012], [6.237, 6.131, -14.013], [6.236, 2.49, -13.986], [2.082, 2.491, -13.986], [2.082, 9.221, -13.906], [6.237, 9.223, -13.908], [0.006, 10.807, -13.583], [4.159, 10.807, -13.583], [4.16, 4.347, -13.367], [0.005, 4.347, -13.367], [6.236, 7.36, -11.51], [2.081, 7.359, -11.51], [6.236, 1.402, -11.518], [2.082, 1.403, -11.517], [0.005, 11.886, -11.399], [4.158, 11.886, -11.399], [0.004, 5.905, -11.325], [4.159, 5.905, -11.325], [4.157, 10.495, -9.346], [0.003, 10.495, -9.346], [0.003, 4.553, -9.286], [4.158, 4.553, -9.286], [2.08, 2.965, -9.427], [6.235, 2.964, -9.427], [2.08, 8.907, -9.37], [6.234, 8.907, -9.37], [4.156, 11.853, -7.269], [0.002, 11.853, -7.269], [4.156, 5.939, -7.252], [0.002, 5.939, -7.252], [2.079, 1.382, -7.302], [6.233, 1.382, -7.302], [6.233, 7.3, -7.286], [2.079, 7.3, -7.286], [0.0, 10.478, -5.193], [6.231, 8.88, -5.193], [0.0, 4.557, -5.193], [6.231, 2.96, -5.193], [4.154, 10.478, -5.193], [2.077, 8.88, -5.193], [4.154, 4.557, -5.193], [2.077, 2.96, -5.193], [0.0, 0.0, -3.116], [6.231, 7.283, -3.116], [0.0, 5.92, -3.116], [6.231, 1.363, -3.116], [4.154, 0.0, -3.116], [2.077, 7.283, -3.116], [4.154, 5.92, -3.116], [2.077, 1.363, -3.116], [0.0, 10.478, -1.038], [6.231, 8.88, -1.038], [0.0, 4.557, -1.038], [6.231, 2.96, -1.038], [4.154, 10.478, -1.038], [2.077, 8.88, -1.038], [4.154, 4.557, -1.038], [2.077, 2.96, -1.038], [0.0, 0.0, 1.038], [6.231, 7.283, 1.038], [0.0, 5.92, 1.038], [6.231, 1.363, 1.038], [4.154, 0.0, 1.038], [2.077, 7.283, 1.038], [4.154, 5.92, 1.038], [2.077, 1.363, 1.038], [0.0, 10.478, 3.116], [6.231, 8.88, 3.116], [0.0, 4.557, 3.116], [6.231, 2.96, 3.116], [4.154, 10.478, 3.116], [2.077, 8.88, 3.116], [4.154, 4.557, 3.116], [2.077, 2.96, 3.116], [0.0, 0.0, 5.193], [6.231, 7.283, 5.193], [0.0, 5.92, 5.193], [6.231, 1.363, 5.193], [4.154, 0.0, 5.193], [2.077, 7.283, 5.193], [4.154, 5.92, 5.193], [2.077, 1.363, 5.193], [4.169, 4.536, 7.297], [-0.019, 4.536, 7.297], [4.163, 10.499, 7.296], [8.295, 10.498, 7.296], [2.075, 8.922, 7.257], [6.229, 8.889, 7.292], [2.075, 2.946, 7.304], [6.229, 2.877, 7.381], [4.102, 5.984, 9.316], [0.043, 5.985, 9.316], [4.204, 11.709, 9.476], [2.073, 7.394, 9.341], [8.248, 11.708, 9.477], [6.227, 7.291, 9.367], [2.072, 1.271, 9.46], [6.227, 1.339, 9.638], [2.071, 3.214, 11.365], [0.1, 4.887, 11.485], [4.044, 4.885, 11.484], [6.226, 3.418, 11.522], [6.225, 8.57, 11.664], [4.254, 10.374, 11.754], [2.07, 8.604, 11.723], [8.195, 10.374, 11.756], [6.222, 0.352, 12.338], [2.07, 11.963, 12.104], [2.069, 6.306, 13.123], [6.22, 6.713, 13.661], [6.22, 2.477, 14.033], [2.066, 2.34, 13.912], [4.156, 8.561, 14.876], [-0.027, 8.561, 14.876], [4.161, 4.528, 14.599], [8.278, 4.527, 14.6], [8.259, 0.67, 14.987], [4.18, 0.671, 14.989], [2.064, 6.522, 15.745], [2.065, 10.58, 15.809], [6.219, 10.542, 15.86], [6.218, 6.563, 16.1], [2.064, 0.982, 17.079], [6.219, 0.953, 17.13], [6.218, 4.202, 17.005], [2.063, 4.287, 17.044], [2.063, 8.583, 17.294], [6.217, 8.613, 17.426], [8.351, 6.485, 18.176], [4.083, 6.485, 18.175], [8.314, 10.511, 18.405], [4.12, 10.511, 18.404], [8.304, 2.688, 18.566], [4.13, 2.688, 18.566], [2.063, 0.604, 19.526], [6.216, 0.593, 19.56], [2.063, 4.92, 19.637], [6.217, 4.914, 19.57], [2.062, 8.061, 19.81], [6.216, 7.816, 19.907], [2.063, 10.368, 20.843], [6.216, 10.31, 20.788], [2.062, 2.688, 20.841], [6.217, 2.7, 20.851], [8.291, 0.622, 21.83], [4.141, 0.622, 21.83], [8.287, 4.517, 21.96], [4.145, 4.518, 21.96], [8.296, 8.612, 22.013], [4.136, 8.611, 22.013], [2.062, 6.548, 22.646], [6.216, 6.546, 22.678], [2.062, 10.958, 23.37], [6.216, 10.91, 23.301], [2.062, 2.137, 23.388], [6.216, 2.089, 23.425], [2.062, 4.568, 24.236], [6.216, 4.546, 24.25], [2.062, 8.546, 24.21], [6.216, 8.542, 24.208], [8.294, 6.548, 25.21], [4.137, 6.548, 25.21], [8.285, 10.384, 25.526], [4.146, 10.384, 25.526], [8.298, 2.703, 25.524], [4.133, 2.703, 25.524]]}}], "notes_on_the_results": {"notes": ["the relaxation of cell 1 stopped before it had settled, so those values aren't a fully relaxed interface's", "at electron barriers under 0.17 eV the Fermi level is inside r²SCAN's own conduction band, whose electrons may hold the barrier up", "in its cell the two crystals have mixed, so the interface isn't abrupt: the barrier there is that of the mixed layer found, and not of the contact's own crystal and face, and the interface energy includes the heat of that reaction, as far as this thin cell and short search let it go", "the search could add or remove atoms at the chemical potentials given, as if from a reservoir, and the interface energy includes what that gained; had the two crystals been their only source, with pure elements left over or the alloy's proportions shifted, the same cells would give 0.66 J/m², or less if those elements reacted in turn", "the learned potential has this contact's own cell up to 6% from r²SCAN's, so its choice of cells is less sure", "the calculated gap is 0.2 to 0.4 eV narrower than the measured one"]}, "run_times": ["structure search with the learned potential PET-MAD (182 atoms): 877 s on 16 vCPUs (AMD EPYC).", "r²SCAN relaxation in our DFT code (182 atoms): 4,202 s on 60 vCPUs (Intel Xeon).", "r²SCAN single point in our DFT code (182 atoms): 1,764 s on 60 vCPUs (Intel Xeon).", "r²SCAN relaxation of the bulk contact, strained and unstrained, in our DFT code (8 atoms): 90 s on 4 vCPUs (AMD EPYC)."]}